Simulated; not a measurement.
{"material": "amorphous Ti₀.₇Al₀.₃O₁.₈₅ on GaN", "family": "amorphous insulators on GaN and silicon carbide", "design": {"channel": "GaN", "host": "Ti", "guest": "Al", "share": 0.3, "nitrogen": 0}, "what": "one periodic stack of amorphous Ti₀.₇Al₀.₃O₁.₈₅ and GaN(0001), with two interfaces", "formula": "Al12Ga120Ti28H18N120O83", "method": "Quenched from the melt with the learned potential PET-MAD, and partly relaxed in r²SCAN with the channel's inner planes held. The barriers use this stack's line-up, HSE06 edges for the channel, and dielectric-dependent PBE0 edges for the vibrating glass. The channel is two mirrored halves, whose backs are capped with hydrogen and face each other across a gap.", "check_against_measurements": {"summary": "Barriers for holes were compared with 18 photoemission values from three groups, mostly of simple oxides on GaN. A change of insulator within one group's values was 0.63 eV off, against 1.03 eV for predicting no change, but among the metal oxides alone it was hardly better than predicting no change. Barriers for electrons failed the same check (1.6 eV off, no better than no change), and oxynitrides, the interface's own dipole and the other properties are unchecked.", "properties": {"barrier for holes": {"bar": "missed, with an error in a change of 0.63 eV, where 0.5 was allowed and predicting no change gives 1.03", "least_change_taken_as_resolved": "0.65 eV"}}, "failed": {"barrier for electrons": "an error in a change of 1.63 eV, against a bar of 0.50 and 1.60 for predicting no change"}}, "known_limit": "Against 12 measured cases on GaN and SiC, ten of this method's conduction edges were within about 0.8 eV, as often high as low. MgO's was about 3 eV too low, and that of an oxide of Al and Ti 1.5 eV too high. So a change in the barrier for electrons between insulators was no better than predicting none.", "caveats": ["By our own rule, a cell is partly crystallised if its cations' strongest Bragg peak is over half a perfect crystal's. Glassy ones have 0.15 to 0.4 of it, and some lie between.", "The hybrid's gaps of these glasses can miss those of real films by about 2 eV either way. Silica's is 9.9 eV against a measured 8.9 (Afanas'ev and Stesmans, 2000), and MgO's barriers on GaN are 2.3 eV for holes and 0.1 for electrons, against a measured 1.2 and 2.8 (Supardan and colleagues, 2019)."], "why_null": "On GaN, this method put the conduction edge about 3 eV too low for MgO, and 1.5 eV too high for an oxide of Al and Ti, so it gives no barrier for electrons for insulators like those.", "against_photoemission": "This very pair wasn't compared. In the check's TiO₂ on GaN, the insulator's conduction edge over the channel's valence edge is 0.53 eV above one group's measured value, and the barrier for holes is 0.34 eV above one group's measured value. This design may miss by another amount.", "quench_ps": 13.8, "partly_crystallised": false, "strongest_bragg_peak_of_the_cations": 0.26, "barriers_ev": {"electrons": null, "holes": 0.859}, "r2scan_gap_at_one_k_point_ev": 2.357, "largest_force_left_ev_angstrom": 0.049, "structure_from_learned_potential": {"lattice_angstrom": [[9.567, 5.524, 0.0], [-9.567, 5.524, 0.0], [0.0, 0.0, 45.572]], "sites_fractional": [["Ga", 0.989, 0.4907, 0.6165], ["Ga", 0.1603, 0.8287, 0.6144], ["Ga", 0.9923, 0.9911, 0.6151], ["Ga", 0.1575, 0.3284, 0.6152], ["Ga", 0.3291, 0.6618, 0.6132], ["Ga", 0.3294, 0.1596, 0.6152], ["Ga", 0.4913, 0.4916, 0.6149], ["Ga", 0.6616, 0.828, 0.6143], ["Ga", 0.4919, 0.9905, 0.6158], ["Ga", 0.6613, 0.3307, 0.6143], ["Ga", 0.829, 0.6609, 0.6165], ["Ga", 0.8291, 0.1585, 0.6173], ["N", 0.1582, 0.6588, 0.6026], ["N", 0.3285, 0.993, 0.6004], ["N", 0.1608, 0.1613, 0.6029], ["N", 0.3255, 0.4927, 0.6003], ["N", 0.4965, 0.8286, 0.6004], ["N", 0.4932, 0.3269, 0.6009], ["N", 0.6615, 0.6598, 0.6026], ["N", 0.8283, 0.9956, 0.601], ["N", 0.662, 0.1604, 0.6037], ["N", 0.8287, 0.4969, 0.6007], ["N", 0.9934, 0.8266, 0.6007], ["N", 0.9903, 0.3259, 0.6016], ["Ga", 0.165, 0.6654, 0.5589], ["Ga", 0.333, 0.9992, 0.5583], ["Ga", 0.1661, 0.1661, 0.5592], ["Ga", 0.3324, 0.4989, 0.5582], ["Ga", 0.4998, 0.8332, 0.5581], ["Ga", 0.4991, 0.3325, 0.5584], ["Ga", 0.6665, 0.6656, 0.559], ["Ga", 0.833, 0.0001, 0.5585], ["Ga", 0.6665, 0.1656, 0.5595], ["Ga", 0.8334, 0.5004, 0.5585], ["Ga", 0.9989, 0.8323, 0.5584], ["Ga", 0.9985, 0.3325, 0.5589], ["N", 0.0, 0.5, 0.5446], ["N", 0.1667, 0.8333, 0.5446], ["N", 0.0, 0.0, 0.5446], ["N", 0.1667, 0.3333, 0.5446], ["N", 0.3333, 0.6667, 0.5446], ["N", 0.3333, 0.1667, 0.5446], ["N", 0.5, 0.5, 0.5446], ["N", 0.6667, 0.8333, 0.5446], ["N", 0.5, 0.0, 0.5446], ["N", 0.6667, 0.3333, 0.5446], ["N", 0.8333, 0.6667, 0.5446], ["N", 0.8333, 0.1667, 0.5446], ["Ga", 0.0, 0.5, 0.5017], ["Ga", 0.1667, 0.8333, 0.5017], ["Ga", 0.0, 0.0, 0.5017], ["Ga", 0.1667, 0.3333, 0.5017], ["Ga", 0.3333, 0.6667, 0.5017], ["Ga", 0.3333, 0.1667, 0.5017], ["Ga", 0.5, 0.5, 0.5017], ["Ga", 0.6667, 0.8333, 0.5017], ["Ga", 0.5, 0.0, 0.5017], ["Ga", 0.6667, 0.3333, 0.5017], ["Ga", 0.8333, 0.6667, 0.5017], ["Ga", 0.8333, 0.1667, 0.5017], ["N", 0.1667, 0.6667, 0.4876], ["N", 0.3333, 1.0, 0.4876], ["N", 0.1667, 0.1667, 0.4876], ["N", 0.3333, 0.5, 0.4876], ["N", 0.5, 0.8333, 0.4876], ["N", 0.5, 0.3333, 0.4876], ["N", 0.6667, 0.6667, 0.4876], ["N", 0.8333, 1.0, 0.4876], ["N", 0.6667, 0.1667, 0.4876], ["N", 0.8333, 0.5, 0.4876], ["N", 0.0, 0.8333, 0.4876], ["N", 1.0, 0.3333, 0.4876], ["Ga", 0.1667, 0.6667, 0.4447], ["Ga", 0.3333, 1.0, 0.4447], ["Ga", 0.1667, 0.1667, 0.4447], ["Ga", 0.3333, 0.5, 0.4447], ["Ga", 0.5, 0.8333, 0.4447], ["Ga", 0.5, 0.3333, 0.4447], ["Ga", 0.6667, 0.6667, 0.4447], ["Ga", 0.8333, 1.0, 0.4447], ["Ga", 0.6667, 0.1667, 0.4447], ["Ga", 0.8333, 0.5, 0.4447], ["Ga", 0.0, 0.8333, 0.4447], ["Ga", 1.0, 0.3333, 0.4447], ["N", 0.0, 0.5, 0.4307], ["N", 0.1667, 0.8333, 0.4307], ["N", 0.0, 0.0, 0.4307], ["N", 0.1667, 0.3333, 0.4307], ["N", 0.3333, 0.6667, 0.4307], ["N", 0.3333, 0.1667, 0.4307], ["N", 0.5, 0.5, 0.4307], ["N", 0.6667, 0.8333, 0.4307], ["N", 0.5, 0.0, 0.4307], ["N", 0.6667, 0.3333, 0.4307], ["N", 0.8333, 0.6667, 0.4307], ["N", 0.8333, 0.1667, 0.4307], ["Ga", 0.0, 0.5, 0.3877], ["Ga", 0.1667, 0.8333, 0.3877], ["Ga", 0.0, 0.0, 0.3877], ["Ga", 0.1667, 0.3333, 0.3877], ["Ga", 0.3333, 0.6667, 0.3877], ["Ga", 0.3333, 0.1667, 0.3877], ["Ga", 0.5, 0.5, 0.3877], ["Ga", 0.6667, 0.8333, 0.3877], ["Ga", 0.5, 0.0, 0.3877], ["Ga", 0.6667, 0.3333, 0.3877], ["Ga", 0.8333, 0.6667, 0.3877], ["Ga", 0.8333, 0.1667, 0.3877], ["N", 0.1667, 0.6667, 0.3737], ["N", 0.3333, 1.0, 0.3737], ["N", 0.1667, 0.1667, 0.3737], ["N", 0.3333, 0.5, 0.3737], ["N", 0.5, 0.8333, 0.3737], ["N", 0.5, 0.3333, 0.3737], ["N", 0.6667, 0.6667, 0.3737], ["N", 0.8333, 1.0, 0.3737], ["N", 0.6667, 0.1667, 0.3737], ["N", 0.8333, 0.5, 0.3737], ["N", 0.0, 0.8333, 0.3737], ["N", 1.0, 0.3333, 0.3737], ["H", 0.3333, 1.0, 0.3513], ["H", 0.1667, 0.1667, 0.3513], ["H", 0.3333, 0.5, 0.3513], ["H", 0.5, 0.8333, 0.3513], ["H", 0.6667, 0.6667, 0.3513], ["H", 0.6667, 0.1667, 0.3513], ["H", 0.8333, 0.5, 0.3513], ["H", 0.0, 0.8333, 0.3513], ["H", 1.0, 0.3333, 0.3513], ["Ga", 0.9957, 0.4985, 0.9996], ["Ga", 0.1778, 0.8386, 0.9993], ["Ga", 0.0036, 0.9982, 0.9978], ["Ga", 0.1688, 0.34, 0.9998], ["Ga", 0.3356, 0.6676, 0.0026], ["Ga", 0.334, 0.1688, 0.9988], ["Ga", 0.5012, 0.4991, 0.003], ["Ga", 0.6692, 0.8378, 0.9987], ["Ga", 0.5033, 0.0066, 0.0025], ["Ga", 0.6639, 0.3355, 0.9996], ["Ga", 0.8356, 0.6698, 0.0013], ["Ga", 0.8405, 0.1709, 0.0018], ["N", 0.1652, 0.6662, 0.0132], ["N", 0.3371, 0.0059, 0.0153], ["N", 0.1659, 0.1697, 0.0123], ["N", 0.3339, 0.5015, 0.0157], ["N", 0.5033, 0.8374, 0.0145], ["N", 0.4985, 0.3303, 0.0152], ["N", 0.6683, 0.6714, 0.0138], ["N", 0.8385, 0.0004, 0.0136], ["N", 0.6727, 0.1733, 0.0143], ["N", 0.831, 0.5011, 0.0146], ["N", 0.007, 0.8343, 0.0138], ["N", 0.0035, 0.3378, 0.0148], ["Ga", 0.1657, 0.6667, 0.0567], ["Ga", 0.3334, 0.001, 0.0574], ["Ga", 0.1665, 0.1669, 0.056], ["Ga", 0.3328, 0.4996, 0.0578], ["Ga", 0.5012, 0.834, 0.0573], ["Ga", 0.4997, 0.3319, 0.0574], ["Ga", 0.6671, 0.6679, 0.057], ["Ga", 0.8344, 0.9996, 0.0566], ["Ga", 0.6678, 0.1684, 0.0571], ["Ga", 0.8329, 0.4998, 0.057], ["Ga", 0.0015, 0.8339, 0.0566], ["Ga", 0.001, 0.3344, 0.0573], ["N", 0.0, 0.5, 0.071], ["N", 0.1667, 0.8333, 0.071], ["N", 0.0, 0.0, 0.071], ["N", 0.1667, 0.3333, 0.071], ["N", 0.3333, 0.6667, 0.071], ["N", 0.3333, 0.1667, 0.071], ["N", 0.5, 0.5, 0.071], ["N", 0.6667, 0.8333, 0.071], ["N", 0.5, 0.0, 0.071], ["N", 0.6667, 0.3333, 0.071], ["N", 0.8333, 0.6667, 0.071], ["N", 0.8333, 0.1667, 0.071], ["Ga", 0.0, 0.5, 0.114], ["Ga", 0.1667, 0.8333, 0.114], ["Ga", 0.0, 0.0, 0.114], ["Ga", 0.1667, 0.3333, 0.114], ["Ga", 0.3333, 0.6667, 0.114], ["Ga", 0.3333, 0.1667, 0.114], ["Ga", 0.5, 0.5, 0.114], ["Ga", 0.6667, 0.8333, 0.114], ["Ga", 0.5, 0.0, 0.114], ["Ga", 0.6667, 0.3333, 0.114], ["Ga", 0.8333, 0.6667, 0.114], ["Ga", 0.8333, 0.1667, 0.114], ["N", 0.1667, 0.6667, 0.128], ["N", 0.3333, 1.0, 0.128], ["N", 0.1667, 0.1667, 0.128], ["N", 0.3333, 0.5, 0.128], ["N", 0.5, 0.8333, 0.128], ["N", 0.5, 0.3333, 0.128], ["N", 0.6667, 0.6667, 0.128], ["N", 0.8333, 1.0, 0.128], ["N", 0.6667, 0.1667, 0.128], ["N", 0.8333, 0.5, 0.128], ["N", 0.0, 0.8333, 0.128], ["N", 1.0, 0.3333, 0.128], ["Ga", 0.1667, 0.6667, 0.171], ["Ga", 0.3333, 1.0, 0.171], ["Ga", 0.1667, 0.1667, 0.171], ["Ga", 0.3333, 0.5, 0.171], ["Ga", 0.5, 0.8333, 0.171], ["Ga", 0.5, 0.3333, 0.171], ["Ga", 0.6667, 0.6667, 0.171], ["Ga", 0.8333, 1.0, 0.171], ["Ga", 0.6667, 0.1667, 0.171], ["Ga", 0.8333, 0.5, 0.171], ["Ga", 0.0, 0.8333, 0.171], ["Ga", 1.0, 0.3333, 0.171], ["N", 0.0, 0.5, 0.185], ["N", 0.1667, 0.8333, 0.185], ["N", 0.0, 0.0, 0.185], ["N", 0.1667, 0.3333, 0.185], ["N", 0.3333, 0.6667, 0.185], ["N", 0.3333, 0.1667, 0.185], ["N", 0.5, 0.5, 0.185], ["N", 0.6667, 0.8333, 0.185], ["N", 0.5, 0.0, 0.185], ["N", 0.6667, 0.3333, 0.185], ["N", 0.8333, 0.6667, 0.185], ["N", 0.8333, 0.1667, 0.185], ["Ga", 0.0, 0.5, 0.228], ["Ga", 0.1667, 0.8333, 0.228], ["Ga", 0.0, 0.0, 0.228], ["Ga", 0.1667, 0.3333, 0.228], ["Ga", 0.3333, 0.6667, 0.228], ["Ga", 0.3333, 0.1667, 0.228], ["Ga", 0.5, 0.5, 0.228], ["Ga", 0.6667, 0.8333, 0.228], ["Ga", 0.5, 0.0, 0.228], ["Ga", 0.6667, 0.3333, 0.228], ["Ga", 0.8333, 0.6667, 0.228], ["Ga", 0.8333, 0.1667, 0.228], ["N", 0.1667, 0.6667, 0.242], ["N", 0.3333, 1.0, 0.242], ["N", 0.1667, 0.1667, 0.242], ["N", 0.3333, 0.5, 0.242], ["N", 0.5, 0.8333, 0.242], ["N", 0.5, 0.3333, 0.242], ["N", 0.6667, 0.6667, 0.242], ["N", 0.8333, 1.0, 0.242], ["N", 0.6667, 0.1667, 0.242], ["N", 0.8333, 0.5, 0.242], ["N", 0.0, 0.8333, 0.242], ["N", 1.0, 0.3333, 0.242], ["H", 0.3333, 1.0, 0.2644], ["H", 0.1667, 0.1667, 0.2644], ["H", 0.3333, 0.5, 0.2644], ["H", 0.5, 0.8333, 0.2644], ["H", 0.6667, 0.6667, 0.2644], ["H", 0.6667, 0.1667, 0.2644], ["H", 0.8333, 0.5, 0.2644], ["H", 0.0, 0.8333, 0.2644], ["H", 1.0, 0.3333, 0.2644], ["O", 0.9487, 0.9439, 0.6544], ["Ti", 0.8088, 0.9641, 0.6785], ["O", 0.1746, 0.0732, 0.9066], ["O", 0.0254, 0.2344, 0.9077], ["O", 0.3328, 0.2888, 0.8032], ["O", 0.255, 0.7412, 0.9128], ["O", 0.4698, 0.6277, 0.9194], ["O", 0.4493, 0.6332, 0.6995], ["O", 0.805, 0.3155, 0.7024], ["O", 0.997, 0.2121, 0.7093], ["O", 0.1534, 0.664, 0.7499], ["O", 0.3498, 0.6677, 0.9619], ["O", 0.5934, 0.0575, 0.7477], ["Ti", 0.0609, 0.3511, 0.8706], ["O", 0.4337, 0.3584, 0.8595], ["Ti", 0.4639, 0.5106, 0.8862], ["O", 0.2511, 0.8812, 0.9606], ["Ti", 0.9689, 0.3204, 0.6832], ["Ti", 0.1678, 0.2922, 0.7306], ["O", 0.8512, 0.1388, 0.659], ["O", 0.554, 0.8955, 0.9171], ["O", 0.3406, 0.5363, 0.8098], ["O", 0.791, 0.8073, 0.9106], ["O", 0.7607, 0.9064, 0.7565], ["Ti", 0.7966, 0.4724, 0.6786], ["Ti", 0.3032, 0.6059, 0.7734], ["Ti", 0.3151, 0.4824, 0.6732], ["O", 0.6058, 0.4759, 0.9063], ["O", 0.6605, 0.8424, 0.6551], ["O", 0.4742, 0.046, 0.807], ["O", 0.4808, 0.4726, 0.7535], ["Al", 0.0684, 0.6558, 0.9056], ["Al", 0.3763, 0.9631, 0.8374], ["O", 0.2813, 0.9513, 0.7614], ["O", 0.0866, 0.7079, 0.8685], ["Al", 0.3126, 0.3784, 0.8339], ["O", 0.1799, 0.151, 0.7457], ["O", 0.687, 0.6722, 0.7182], ["Ti", 0.6185, 0.2322, 0.7223], ["O", 0.3246, 0.8029, 0.6998], ["Al", 0.6279, 0.783, 0.9221], ["O", 0.3431, 0.3727, 0.9175], ["Ti", 0.9977, 0.8214, 0.6797], ["O", 0.0601, 0.8067, 0.9222], ["Al", 0.167, 0.9891, 0.7408], ["O", 0.7573, 0.7869, 0.8214], ["O", 0.5294, 0.0197, 0.9619], ["Ti", 0.7163, 0.1134, 0.8722], ["Ti", 0.16, 0.0892, 0.8692], ["O", 0.741, 0.9637, 0.8673], ["Ti", 0.3729, 0.8228, 0.9397], ["O", 0.1489, 0.2453, 0.8526], ["Ti", 0.1313, 0.7784, 0.7831], ["O", 0.0628, 0.4743, 0.9062], ["O", 0.9581, 0.6759, 0.8059], ["Ti", 0.8278, 0.8008, 0.7445], ["O", 0.0191, 0.8472, 0.7575], ["O", 0.9806, 0.6576, 0.7012], ["O", 0.8316, 0.6598, 0.9604], ["O", 0.8557, 0.1741, 0.9611], ["Al", 0.815, 0.4995, 0.9462], ["O", 0.7412, 0.1679, 0.9113], ["O", 0.3348, 0.124, 0.6544], ["O", 0.9396, 0.4487, 0.6562], ["Ti", 0.5339, 0.5123, 0.7162], ["Ti", 0.765, 0.6323, 0.8081], ["O", 0.1706, 0.9444, 0.7035], ["Al", 0.3467, 0.5034, 0.9444], ["O", 0.1267, 0.49, 0.6999], ["O", 0.0219, 0.9591, 0.9587], ["O", 0.5989, 0.6749, 0.8703], ["O", 0.8748, 0.5489, 0.91], ["O", 0.4772, 0.1191, 0.7017], ["Ti", 0.772, 0.8172, 0.8603], ["O", 0.6862, 0.344, 0.8668], ["O", 0.0917, 0.4929, 0.8463], ["Ti", 0.0067, 0.3328, 0.9344], ["O", 0.7603, 0.6531, 0.7701], ["Ti", 0.4728, 0.7949, 0.6814], ["O", 0.8211, 0.6461, 0.8556], ["O", 0.14, 0.3533, 0.6553], ["O", 0.3477, 0.656, 0.6533], ["O", 0.1486, 0.843, 0.6548], ["Ti", 0.3291, 0.9912, 0.6763], ["Al", 0.6094, 0.9053, 0.7439], ["Ti", 0.0229, 0.7739, 0.8432], ["O", 0.456, 0.9458, 0.6554], ["O", 0.447, 0.4668, 0.6542], ["O", 0.4605, 0.464, 0.9646], ["O", 0.8476, 0.6544, 0.6576], ["Al", 0.75, 0.5087, 0.8822], ["O", 0.9982, 0.9223, 0.8586], ["Al", 0.4618, 0.0562, 0.7707], ["O", 0.3609, 0.8007, 0.8485], ["Ti", 0.2723, 0.6248, 0.8376], ["O", 0.9478, 0.4683, 0.9602], ["O", 0.3246, 0.1574, 0.9582], ["Ti", 0.5012, 0.227, 0.8703], ["Ti", 0.4673, 0.3251, 0.9344], ["O", 0.2022, 0.432, 0.7561], ["O", 0.8834, 0.2458, 0.858], ["O", 0.3093, 0.0732, 0.8557], ["Ti", 0.1448, 0.6578, 0.7111], ["O", 0.638, 0.4117, 0.7095], ["O", 0.6679, 0.3693, 0.6536], ["Ti", 0.4844, 0.357, 0.7821], ["O", 0.3126, 0.5027, 0.8641], ["O", 0.9026, 0.8928, 0.7049], ["Al", 0.1839, 0.9868, 0.9394], ["O", 0.6438, 0.9177, 0.7043], ["O", 0.4566, 0.7542, 0.7581], ["Al", 0.9117, 0.807, 0.9355], ["O", 0.5231, 0.2363, 0.7587], ["O", 0.6509, 0.364, 0.9592], ["O", 0.5364, 0.0745, 0.8622], ["O", 0.1689, 0.3885, 0.9594], ["O", 0.6865, 0.8695, 0.9583], ["O", 0.4684, 0.198, 0.9091], ["O", 0.3169, 0.37, 0.7048], ["Ti", 0.6821, 0.0462, 0.9418], ["O", 0.2204, 0.6747, 0.7996], ["O", 0.1893, 0.8747, 0.8185], ["O", 0.6171, 0.4543, 0.8092]]}, "structure_after_r2scan": {"lattice_angstrom": [[9.567, 5.524, 0.0], [-9.567, 5.524, 0.0], [0.0, 0.0, 45.572]], "sites_fractional": [["Ga", 0.9911, 0.4932, 0.6165], ["Ga", 0.1627, 0.8315, 0.6148], ["Ga", 0.9941, 0.9931, 0.6148], ["Ga", 0.1601, 0.332, 0.6157], ["Ga", 0.3317, 0.6644, 0.6136], ["Ga", 0.3314, 0.1618, 0.6153], ["Ga", 0.4937, 0.4939, 0.6148], ["Ga", 0.6635, 0.8305, 0.6144], ["Ga", 0.4942, 0.9931, 0.6158], ["Ga", 0.6635, 0.3334, 0.6146], ["Ga", 0.8314, 0.6636, 0.6164], ["Ga", 0.8324, 0.1616, 0.6178], ["N", 0.1607, 0.6615, 0.6027], ["N", 0.3306, 0.9954, 0.6005], ["N", 0.1628, 0.1641, 0.6031], ["N", 0.3277, 0.4954, 0.6004], ["N", 0.4985, 0.831, 0.6004], ["N", 0.4953, 0.3289, 0.6009], ["N", 0.6636, 0.6624, 0.6025], ["N", 0.83, 0.9981, 0.6011], ["N", 0.6648, 0.1632, 0.6039], ["N", 0.8308, 0.4992, 0.6007], ["N", 0.9958, 0.8288, 0.6007], ["N", 0.9928, 0.3284, 0.6017], ["Ga", 0.1653, 0.6657, 0.5592], ["Ga", 0.3332, 0.9994, 0.5584], ["Ga", 0.1664, 0.1667, 0.5593], ["Ga", 0.3325, 0.4991, 0.5583], ["Ga", 0.5, 0.8335, 0.5582], ["Ga", 0.4993, 0.3327, 0.5585], ["Ga", 0.6668, 0.6661, 0.5591], ["Ga", 0.8331, 0.0005, 0.5586], ["Ga", 0.6669, 0.166, 0.5597], ["Ga", 0.8336, 0.5006, 0.5586], ["Ga", 0.9993, 0.8324, 0.5584], ["Ga", 0.9988, 0.3326, 0.559], ["N", 0.0, 0.5, 0.5446], ["N", 0.1667, 0.8333, 0.5446], ["N", 0.0, 0.0, 0.5446], ["N", 0.1667, 0.3333, 0.5446], ["N", 0.3333, 0.6667, 0.5446], ["N", 0.3333, 0.1667, 0.5446], ["N", 0.5, 0.5, 0.5446], ["N", 0.6667, 0.8333, 0.5446], ["N", 0.5, 0.0, 0.5446], ["N", 0.6667, 0.3333, 0.5446], ["N", 0.8333, 0.6667, 0.5446], ["N", 0.8333, 0.1667, 0.5446], ["Ga", 0.0, 0.5, 0.5017], ["Ga", 0.1667, 0.8333, 0.5017], ["Ga", 0.0, 0.0, 0.5017], ["Ga", 0.1667, 0.3333, 0.5017], ["Ga", 0.3333, 0.6667, 0.5017], ["Ga", 0.3333, 0.1667, 0.5017], ["Ga", 0.5, 0.5, 0.5017], ["Ga", 0.6667, 0.8333, 0.5017], ["Ga", 0.5, 0.0, 0.5017], ["Ga", 0.6667, 0.3333, 0.5017], ["Ga", 0.8333, 0.6667, 0.5017], ["Ga", 0.8333, 0.1667, 0.5017], ["N", 0.1667, 0.6667, 0.4876], ["N", 0.3333, 1.0, 0.4876], ["N", 0.1667, 0.1667, 0.4876], ["N", 0.3333, 0.5, 0.4876], ["N", 0.5, 0.8333, 0.4876], ["N", 0.5, 0.3333, 0.4876], ["N", 0.6667, 0.6667, 0.4876], ["N", 0.8333, 1.0, 0.4876], ["N", 0.6667, 0.1667, 0.4876], ["N", 0.8333, 0.5, 0.4876], ["N", 0.0, 0.8333, 0.4876], ["N", 1.0, 0.3333, 0.4876], ["Ga", 0.1667, 0.6667, 0.4447], ["Ga", 0.3333, 1.0, 0.4447], ["Ga", 0.1667, 0.1667, 0.4447], ["Ga", 0.3333, 0.5, 0.4447], ["Ga", 0.5, 0.8333, 0.4447], ["Ga", 0.5, 0.3333, 0.4447], ["Ga", 0.6667, 0.6667, 0.4447], ["Ga", 0.8333, 1.0, 0.4447], ["Ga", 0.6667, 0.1667, 0.4447], ["Ga", 0.8333, 0.5, 0.4447], ["Ga", 0.0, 0.8333, 0.4447], ["Ga", 1.0, 0.3333, 0.4447], ["N", 0.0, 0.5, 0.4307], ["N", 0.1667, 0.8333, 0.4307], ["N", 0.0, 0.0, 0.4307], ["N", 0.1667, 0.3333, 0.4307], ["N", 0.3333, 0.6667, 0.4307], ["N", 0.3333, 0.1667, 0.4307], ["N", 0.5, 0.5, 0.4307], ["N", 0.6667, 0.8333, 0.4307], ["N", 0.5, 0.0, 0.4307], ["N", 0.6667, 0.3333, 0.4307], ["N", 0.8333, 0.6667, 0.4307], ["N", 0.8333, 0.1667, 0.4307], ["Ga", 0.0, 0.5, 0.3877], ["Ga", 0.1667, 0.8333, 0.3877], ["Ga", 0.0, 0.0, 0.3877], ["Ga", 0.1667, 0.3333, 0.3877], ["Ga", 0.3333, 0.6667, 0.3877], ["Ga", 0.3333, 0.1667, 0.3877], ["Ga", 0.5, 0.5, 0.3877], ["Ga", 0.6667, 0.8333, 0.3877], ["Ga", 0.5, 0.0, 0.3877], ["Ga", 0.6667, 0.3333, 0.3877], ["Ga", 0.8333, 0.6667, 0.3877], ["Ga", 0.8333, 0.1667, 0.3877], ["N", 0.1667, 0.6667, 0.3737], ["N", 0.3333, 1.0, 0.3737], ["N", 0.1667, 0.1667, 0.3737], ["N", 0.3333, 0.5, 0.3737], ["N", 0.5, 0.8333, 0.3737], ["N", 0.5, 0.3333, 0.3737], ["N", 0.6667, 0.6667, 0.3737], ["N", 0.8333, 1.0, 0.3737], ["N", 0.6667, 0.1667, 0.3737], ["N", 0.8333, 0.5, 0.3737], ["N", 0.0, 0.8333, 0.3737], ["N", 1.0, 0.3333, 0.3737], ["H", 0.3333, 1.0, 0.3513], ["H", 0.1667, 0.1667, 0.3513], ["H", 0.3333, 0.5, 0.3513], ["H", 0.5, 0.8333, 0.3513], ["H", 0.6667, 0.6667, 0.3513], ["H", 0.6667, 0.1667, 0.3513], ["H", 0.8333, 0.5, 0.3513], ["H", 0.0, 0.8333, 0.3513], ["H", 1.0, 0.3333, 0.3513], ["Ga", 0.9982, 0.4998, 0.9995], ["Ga", 0.181, 0.8403, 0.9989], ["Ga", 0.0073, 0.0002, 0.9981], ["Ga", 0.17, 0.3414, 0.9995], ["Ga", 0.3371, 0.6692, 0.0029], ["Ga", 0.3371, 0.1712, 0.999], ["Ga", 0.503, 0.5008, 0.0031], ["Ga", 0.6716, 0.8394, 0.9977], ["Ga", 0.5055, 0.008, 0.0018], ["Ga", 0.6669, 0.338, 0.9996], ["Ga", 0.8384, 0.6722, 0.0013], ["Ga", 0.8429, 0.1718, 0.0015], ["N", 0.1671, 0.6679, 0.0133], ["N", 0.3397, 0.0078, 0.015], ["N", 0.1691, 0.1719, 0.0123], ["N", 0.3353, 0.5026, 0.0157], ["N", 0.5059, 0.8393, 0.0142], ["N", 0.5015, 0.3325, 0.0152], ["N", 0.6705, 0.6733, 0.0135], ["N", 0.8407, 0.0012, 0.0134], ["N", 0.6749, 0.1747, 0.0139], ["N", 0.8336, 0.503, 0.0145], ["N", 0.01, 0.8361, 0.0138], ["N", 0.0053, 0.3391, 0.0148], ["Ga", 0.1657, 0.6669, 0.0566], ["Ga", 0.3338, 0.0012, 0.0572], ["Ga", 0.1668, 0.1674, 0.056], ["Ga", 0.3327, 0.4996, 0.0577], ["Ga", 0.5017, 0.8345, 0.057], ["Ga", 0.4999, 0.332, 0.0574], ["Ga", 0.6675, 0.6685, 0.0568], ["Ga", 0.8345, 0.9994, 0.0564], ["Ga", 0.6679, 0.1685, 0.0569], ["Ga", 0.8331, 0.5, 0.057], ["Ga", 0.0019, 0.8341, 0.0566], ["Ga", 0.0011, 0.3345, 0.0572], ["N", 0.0, 0.5, 0.071], ["N", 0.1667, 0.8333, 0.071], ["N", 0.0, 0.0, 0.071], ["N", 0.1667, 0.3333, 0.071], ["N", 0.3333, 0.6667, 0.071], ["N", 0.3333, 0.1667, 0.071], ["N", 0.5, 0.5, 0.071], ["N", 0.6667, 0.8333, 0.071], ["N", 0.5, 0.0, 0.071], ["N", 0.6667, 0.3333, 0.071], ["N", 0.8333, 0.6667, 0.071], ["N", 0.8333, 0.1667, 0.071], ["Ga", 0.0, 0.5, 0.114], ["Ga", 0.1667, 0.8333, 0.114], ["Ga", 0.0, 0.0, 0.114], ["Ga", 0.1667, 0.3333, 0.114], ["Ga", 0.3333, 0.6667, 0.114], ["Ga", 0.3333, 0.1667, 0.114], ["Ga", 0.5, 0.5, 0.114], ["Ga", 0.6667, 0.8333, 0.114], ["Ga", 0.5, 0.0, 0.114], ["Ga", 0.6667, 0.3333, 0.114], ["Ga", 0.8333, 0.6667, 0.114], ["Ga", 0.8333, 0.1667, 0.114], ["N", 0.1667, 0.6667, 0.128], ["N", 0.3333, 1.0, 0.128], ["N", 0.1667, 0.1667, 0.128], ["N", 0.3333, 0.5, 0.128], ["N", 0.5, 0.8333, 0.128], ["N", 0.5, 0.3333, 0.128], ["N", 0.6667, 0.6667, 0.128], ["N", 0.8333, 1.0, 0.128], ["N", 0.6667, 0.1667, 0.128], ["N", 0.8333, 0.5, 0.128], ["N", 0.0, 0.8333, 0.128], ["N", 1.0, 0.3333, 0.128], ["Ga", 0.1667, 0.6667, 0.171], ["Ga", 0.3333, 1.0, 0.171], ["Ga", 0.1667, 0.1667, 0.171], ["Ga", 0.3333, 0.5, 0.171], ["Ga", 0.5, 0.8333, 0.171], ["Ga", 0.5, 0.3333, 0.171], ["Ga", 0.6667, 0.6667, 0.171], ["Ga", 0.8333, 1.0, 0.171], ["Ga", 0.6667, 0.1667, 0.171], ["Ga", 0.8333, 0.5, 0.171], ["Ga", 0.0, 0.8333, 0.171], ["Ga", 1.0, 0.3333, 0.171], ["N", 0.0, 0.5, 0.185], ["N", 0.1667, 0.8333, 0.185], ["N", 0.0, 0.0, 0.185], ["N", 0.1667, 0.3333, 0.185], ["N", 0.3333, 0.6667, 0.185], ["N", 0.3333, 0.1667, 0.185], ["N", 0.5, 0.5, 0.185], ["N", 0.6667, 0.8333, 0.185], ["N", 0.5, 0.0, 0.185], ["N", 0.6667, 0.3333, 0.185], ["N", 0.8333, 0.6667, 0.185], ["N", 0.8333, 0.1667, 0.185], ["Ga", 0.0, 0.5, 0.228], ["Ga", 0.1667, 0.8333, 0.228], ["Ga", 0.0, 0.0, 0.228], ["Ga", 0.1667, 0.3333, 0.228], ["Ga", 0.3333, 0.6667, 0.228], ["Ga", 0.3333, 0.1667, 0.228], ["Ga", 0.5, 0.5, 0.228], ["Ga", 0.6667, 0.8333, 0.228], ["Ga", 0.5, 0.0, 0.228], ["Ga", 0.6667, 0.3333, 0.228], ["Ga", 0.8333, 0.6667, 0.228], ["Ga", 0.8333, 0.1667, 0.228], ["N", 0.1667, 0.6667, 0.242], ["N", 0.3333, 1.0, 0.242], ["N", 0.1667, 0.1667, 0.242], ["N", 0.3333, 0.5, 0.242], ["N", 0.5, 0.8333, 0.242], ["N", 0.5, 0.3333, 0.242], ["N", 0.6667, 0.6667, 0.242], ["N", 0.8333, 1.0, 0.242], ["N", 0.6667, 0.1667, 0.242], ["N", 0.8333, 0.5, 0.242], ["N", 0.0, 0.8333, 0.242], ["N", 1.0, 0.3333, 0.242], ["H", 0.3333, 1.0, 0.2644], ["H", 0.1667, 0.1667, 0.2644], ["H", 0.3333, 0.5, 0.2644], ["H", 0.5, 0.8333, 0.2644], ["H", 0.6667, 0.6667, 0.2644], ["H", 0.6667, 0.1667, 0.2644], ["H", 0.8333, 0.5, 0.2644], ["H", 0.0, 0.8333, 0.2644], ["H", 1.0, 0.3333, 0.2644], ["O", 0.9525, 0.9487, 0.654], ["Ti", 0.8148, 0.9711, 0.678], ["O", 0.1894, 0.0787, 0.9069], ["O", 0.0369, 0.2379, 0.9069], ["O", 0.3468, 0.3018, 0.8039], ["O", 0.2634, 0.7435, 0.9126], ["O", 0.471, 0.6333, 0.9211], ["O", 0.4605, 0.6434, 0.6992], ["O", 0.8126, 0.3257, 0.7025], ["O", 0.0133, 0.2307, 0.7104], ["O", 0.1435, 0.6781, 0.7497], ["O", 0.3483, 0.6665, 0.9624], ["O", 0.6047, 0.072, 0.7476], ["Ti", 0.073, 0.3627, 0.8705], ["O", 0.4542, 0.3764, 0.8598], ["Ti", 0.4745, 0.5209, 0.8881], ["O", 0.2607, 0.8833, 0.9605], ["Ti", 0.9779, 0.3339, 0.6843], ["Ti", 0.1811, 0.306, 0.7318], ["O", 0.8594, 0.1463, 0.6593], ["O", 0.5637, 0.9021, 0.9153], ["O", 0.369, 0.5534, 0.8105], ["O", 0.8119, 0.8263, 0.9109], ["O", 0.7778, 0.9277, 0.7562], ["Ti", 0.8024, 0.4824, 0.6782], ["Ti", 0.332, 0.6176, 0.7749], ["Ti", 0.3243, 0.492, 0.6731], ["O", 0.6186, 0.4903, 0.907], ["O", 0.6643, 0.8497, 0.655], ["O", 0.4865, 0.056, 0.8072], ["O", 0.4915, 0.4875, 0.7542], ["Al", 0.0766, 0.6602, 0.9059], ["Al", 0.3894, 0.9755, 0.8377], ["O", 0.2921, 0.9627, 0.7617], ["O", 0.092, 0.7061, 0.8685], ["Al", 0.3313, 0.392, 0.835], ["O", 0.1961, 0.1644, 0.7458], ["O", 0.6992, 0.6853, 0.719], ["Ti", 0.6266, 0.2437, 0.7224], ["O", 0.3319, 0.8129, 0.7001], ["Al", 0.6351, 0.7843, 0.9166], ["O", 0.3528, 0.3797, 0.917], ["Ti", 0.0037, 0.8305, 0.6798], ["O", 0.07, 0.8118, 0.9222], ["Al", 0.1784, 0.0006, 0.7411], ["O", 0.755, 0.7926, 0.8235], ["O", 0.5371, 0.0188, 0.9614], ["Ti", 0.7318, 0.128, 0.8727], ["Ti", 0.1734, 0.1004, 0.8697], ["O", 0.7644, 0.9842, 0.8673], ["Ti", 0.3823, 0.8225, 0.9394], ["O", 0.167, 0.2597, 0.8534], ["Ti", 0.142, 0.7898, 0.7828], ["O", 0.0696, 0.4763, 0.9055], ["O", 0.9683, 0.6902, 0.8061], ["Ti", 0.8401, 0.817, 0.745], ["O", 0.0298, 0.8629, 0.7582], ["O", 0.9823, 0.6664, 0.7005], ["O", 0.8403, 0.6653, 0.9604], ["O", 0.8629, 0.1737, 0.9611], ["Al", 0.8218, 0.5044, 0.9462], ["O", 0.76, 0.1773, 0.9119], ["O", 0.3395, 0.1301, 0.6544], ["O", 0.9445, 0.4563, 0.6561], ["Ti", 0.5453, 0.5262, 0.7167], ["Ti", 0.7741, 0.6452, 0.8094], ["O", 0.1771, 0.9496, 0.7039], ["Al", 0.3481, 0.5044, 0.945], ["O", 0.1309, 0.505, 0.6998], ["O", 0.0344, 0.964, 0.9592], ["O", 0.6135, 0.7062, 0.8771], ["O", 0.8841, 0.5542, 0.9103], ["O", 0.4845, 0.1293, 0.7018], ["Ti", 0.7893, 0.8336, 0.8618], ["O", 0.7007, 0.3579, 0.8668], ["O", 0.1117, 0.5009, 0.8445], ["Ti", 0.0068, 0.3288, 0.9335], ["O", 0.7692, 0.6744, 0.7717], ["Ti", 0.4802, 0.8049, 0.6818], ["O", 0.8297, 0.6589, 0.8564], ["O", 0.1484, 0.3643, 0.6556], ["O", 0.3553, 0.664, 0.6534], ["O", 0.1546, 0.8502, 0.655], ["Ti", 0.3368, 0.9998, 0.6768], ["Al", 0.6241, 0.9222, 0.7438], ["Ti", 0.0372, 0.7832, 0.8436], ["O", 0.4612, 0.9531, 0.6555], ["O", 0.4534, 0.4734, 0.654], ["O", 0.4626, 0.4645, 0.9648], ["O", 0.8508, 0.6613, 0.6572], ["Al", 0.7611, 0.5211, 0.8827], ["O", 0.0128, 0.9331, 0.8581], ["Al", 0.4731, 0.0685, 0.771], ["O", 0.3729, 0.8135, 0.8492], ["Ti", 0.2909, 0.6394, 0.8374], ["O", 0.9526, 0.4708, 0.9601], ["O", 0.3355, 0.1619, 0.9582], ["Ti", 0.5168, 0.2406, 0.8701], ["Ti", 0.4756, 0.3291, 0.9354], ["O", 0.217, 0.4505, 0.7565], ["O", 0.8963, 0.2625, 0.8579], ["O", 0.3232, 0.0875, 0.8554], ["Ti", 0.1491, 0.6724, 0.7114], ["O", 0.6473, 0.4241, 0.7096], ["O", 0.6725, 0.376, 0.6536], ["Ti", 0.4971, 0.3703, 0.7824], ["O", 0.3344, 0.5199, 0.8639], ["O", 0.9117, 0.905, 0.7046], ["Al", 0.1948, 0.9901, 0.9395], ["O", 0.6513, 0.9284, 0.7041], ["O", 0.4748, 0.7695, 0.7575], ["Al", 0.9232, 0.8144, 0.936], ["O", 0.5302, 0.2469, 0.7588], ["O", 0.6565, 0.3698, 0.9591], ["O", 0.5508, 0.088, 0.8623], ["O", 0.1707, 0.3864, 0.9591], ["O", 0.6898, 0.871, 0.9572], ["O", 0.4827, 0.2107, 0.9089], ["O", 0.3256, 0.383, 0.7054], ["Ti", 0.6899, 0.0434, 0.9415], ["O", 0.2433, 0.688, 0.7982], ["O", 0.2018, 0.8819, 0.8194], ["O", 0.6321, 0.4644, 0.8094]]}, "definitions": "The barrier for holes is the channel's valence edge less the insulator's, and that for electrons is the insulator's conduction edge less the channel's. By our own rule, the glass's valence edge passes over one filled level for every 20 anions, which in oxides usually puts it 0.2 to 0.7 eV under the highest, and with nitrogen can put it further. Its conduction edge passes over up to as many empty levels that are spread over fewer than ten atoms.", "run_times": ["r²SCAN and HSE06 on the channel's crystal (4 atoms): 11 s on 16 vCPUs (Intel Xeon).", "melt, quench and vibrations of the glass with PET-MAD, 6 runs (114 atoms): 1,011 to 3,259 s each on 4 vCPUs (AMD EPYC, Intel Xeon).", "r²SCAN relaxation of the glass in the DFT code, 6 runs (114 atoms): 155 to 1,145 s each on 16 vCPUs (AMD EPYC, Intel Xeon).", "levels of the glass in the DFT code, once with HSE06 and twice with dielectric-dependent PBE0, 6 runs (114 atoms): 428 to 789 s each on 16 vCPUs (AMD EPYC, Intel Xeon).", "melt and quench of the insulator on the channel with PET-MAD, 10 runs (291 atoms): 1,076 to 4,175 s each on 16 vCPUs (AMD EPYC, Intel Xeon).", "r²SCAN relaxation of the stack in the DFT code, 10 runs (381 atoms): 341 to 623 s each on 16 vCPUs (AMD EPYC, Intel Xeon)."]}